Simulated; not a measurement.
{"formula": "La4BiAs2Se", "space_group": "P2/m", "property": "relaxed structure and formation energy", "method": {"name": "r²SCAN+rVV10", "program": "dft"}, "notes": ["A learned potential took the relaxation's first steps, and DFT finished it. No distortion of lower symmetry was looked for, except any that an order of spins or orbitals brings, so the crystal may be unstable against one.", "The values with spin–orbit coupling rest on a further run, with no atom moved. All the others leave it out.", "The hull is built from a list of measured and predicted phases of these elements, in the same method. Most of those were relaxed by a learned potential and then loosely by DFT, which in a few left the potential's cell as it was.", "Without spin–orbit coupling, which lowers free atoms of Tl, Pb, Bi and Po, the cohesive energy is too high.", "The states at the Fermi level are averaged over about 0.1 eV.", "A label such as La1 counts that element's sites, in the structure's order.", "The formation energy is relative to double hcp La, rhombohedral Bi, grey As and trigonal Se.", "Our list of phases has no other structure of this formula, so none was compared."], "values": {"formation_energy_eV_per_atom": -1.823, "energy_above_hull_meV_per_atom": 31, "cohesive_energy_eV_per_atom": 5.36, "band_gap_eV": 0.0, "states_at_fermi_level_per_eV_per_atom": 0.3, "unenhanced_sommerfeld_coefficient_mJ_per_K2_per_mol_of_atoms": 0.7, "density_g_per_cm3": 6.69, "volume_Å3_per_atom": 30.8, "magnetic_order": "none", "formation_energy_with_spin_orbit_eV_per_atom": -1.823, "band_gap_with_spin_orbit_eV": 0.0, "states_at_fermi_level_with_spin_orbit_per_eV_per_atom": 0.31, "dimensions_of_bonding": 3, "is_polar": false, "nearest_neighbours_Å": {"La–As": 3.05, "La–Se": 3.17, "La–Bi": 3.22}, "neighbours": {"La1": "3 As (1 at 3.05 and 2 at 3.09 Å), 2 Se at 3.18 Å and 1 Bi at 3.22 Å", "La2": "3 As (2 at 3.05 and 1 at 3.10 Å), 1 Se at 3.17 Å and 2 Bi at 3.22 Å [LaAs₃Se, with angles of 91, 92, 93 and 176°]", "Bi": "6 La at 3.22 Å [octahedron, angles 87 to 93°]", "As1": "6 La (4 at 3.09 and 2 at 3.10 Å)", "As2": "6 La at 3.05 Å", "Se": "6 La (2 at 3.17 and 4 at 3.18 Å)"}, "lowest_mixture_of_other_formulas": [{"formula": "La3As2Se", "space_group": "Immm", "share_of_atoms": 0.75, "formation_energy_eV_per_atom": -2.037, "structure_is_from": "Alexandria"}, {"formula": "LaBi", "space_group": "Fm-3m", "share_of_atoms": 0.25, "formation_energy_eV_per_atom": -1.305, "structure_is_from": "the Materials Project"}], "energy_above_that_mixture_meV_per_atom": 31}, "structure": {"cell": {"a": 7.649, "b": 4.424, "c": 7.714, "beta": 109.28}, "sites": [["La", "2m", 0.2499, 0, 0.7366], ["La", "2n", 0.2605, 0.5, 0.2661], ["Bi", "1a", 0, 0, 0], ["As", "1f", 0, 0.5, 0.5], ["As", "1g", 0.5, 0, 0.5], ["Se", "1e", 0.5, 0.5, 0]], "relaxed_in": "r²SCAN+rVV10", "before_relaxation": {"source": "a calculated one from the Alexandria database", "space_group": "P2/m", "cell": {"a": 7.676, "b": 4.438, "c": 7.736, "beta": 109.31}, "sites": [["La", "2m", 0.2503, 0, 0.7364], ["La", "2n", 0.2611, 0.5, 0.2664], ["Bi", "1a", 0, 0, 0], ["As", "1f", 0, 0.5, 0.5], ["As", "1g", 0.5, 0, 0.5], ["Se", "1e", 0.5, 0.5, 0]]}}, "notes_on_the_results": {"notes": ["Through its 3 As and 2 Se, La1 shares edges with 8 La, and corners with 9 La (La–As/Se–La 93 to 180°). Through its 3 As and 1 Se, La2 shares edges with 5 La, and corners with 10 La (La–As/Se–La 93 to 180°). That count leaves out Bi.", "No lower state came from starting with parallel spins."], "on_the_method": {"known_error": "On compounds with a large volume per atom in our tests, it missed measured formation enthalpies by 0.06 eV per atom and volumes by 1.7% on average. Its competing phases and elements may have used any of our builds. Put on one zero, their energies agreed within 0.13 meV per atom in nine of ten, but about one magnetic run in fifty ended in another state."}}, "run_times": {"relaxation_and_ground_state": ["The learned potential PET-MAD, first guess at the structure, which DFT may not use (8 atoms): 11 s on 4 vCPUs (AMD EPYC).", "r²SCAN+rVV10 single point, 2 runs (8 atoms): 17 s (140 k-points, light settings) and 19 s (36 k-points, spin-polarised) on 4 vCPUs (AMD EPYC).", "r²SCAN+rVV10 single point, 3 runs (8 atoms): from 10 s (140 k-points, spin-polarised, light settings) to 13 s (384 k-points) on 16 vCPUs (AMD EPYC), summing to 34 s.", "r²SCAN+rVV10 relaxation (8 atoms, 144 k-points, 4 steps): 11 s on 16 vCPUs (AMD EPYC).", "r²SCAN+rVV10 single point with band energies (8 atoms, 200 k-points, bands at 265 k-points): 15 s on 16 vCPUs (AMD EPYC).", "r²SCAN+rVV10 single point with density of states (8 atoms, 80 k-points, 640-point k-mesh for the density of states): 12 s on 16 vCPUs (AMD EPYC).", "r²SCAN+rVV10+SOC single point with density of states (8 atoms, 80 k-points, 640-point k-mesh for the density of states): 42 s on 16 vCPUs (AMD EPYC).", "Together these used 34 vCPU-minutes."]}}